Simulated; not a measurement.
{"formula": "SrSnGe", "space_group": "P3m1", "property": "band gap", "method": {"name": "HSE06, without phonons or spin–orbit coupling, but for the values that name the coupling", "program": "dft", "known_error": "In our tests HSE06 closed several narrow gaps, of up to 0.3 eV, and an optical one of 0.75 eV. A zero can also be false where the real crystal has a lower symmetry."}, "caution": "The crystal's structure or ground state is in some doubt; see the notes after the results.", "structure": {"cell": {"a": 4.337, "c": 5.393}, "sites": [["Sr", "1a", 0, 0, 0], ["Sn", "1b", "1/3", "2/3", 0.4361], ["Ge", "1c", "2/3", "1/3", 0.6477]], "relaxed_in": "r²SCAN", "starting_structure": "a guess, made by putting other elements into another crystal's structure, and relaxing or resizing it with learned potentials"}, "values": {"band_gap_eV": 0.0, "band_gap_with_spin_orbit_eV": 0.0}, "ground_state": {"method": "r²SCAN", "program": "dft", "energy_above_hull_meV_per_atom": 4, "band_gap_eV": 0.0, "band_gap_with_spin_orbit_eV": 0.0, "magnetic_order": "none"}, "notes_on_the_results": {"notes": ["The valence and conduction bands overlap, by at least 0.19 eV.", "When HSE06 is made self-consistent with spin–orbit coupling, any gap is still under 0.05 eV.", "The remaining notes are on the crystal's structure and ground state.", "The ground state's bands, in r²SCAN, touch or overlap only slightly, and that functional can close a real gap."]}, "run_times": {"this_property": ["HSE06 single point with band energies (3 atoms, 144 k-points, bands at 5 k-points): 17 s on 16 vCPUs (AMD EPYC).", "HSE06+SOC single point with band energies (3 atoms, 144 k-points, bands at 3 k-points): 83 s on 16 vCPUs (AMD EPYC).", "Together these used 27 vCPU-minutes."]}}